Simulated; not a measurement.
{"formula": "ScAu", "space_group": "Pm-3m", "property": "plasma frequency and Fermi velocity", "method": {"name": "r²SCAN", "program": "The DFT code and BoltzTraP2 26.3.1", "known_error": "In our tests on 28 metals, its plasma frequencies missed the measured ones by 13% in the median and were mostly too high, most of all in the magnets Fe and FeSn, at 1.7 and 2.6 times the measured."}, "notes": ["BoltzTraP2 interpolated the bands from 182 irreducible k-points. The sums over the Fermi surface are at 300 K, without spin–orbit coupling. The plasma frequency is Drude's, unscreened. All electrons are taken to have one mean free path λ, which isn't calculated. Correlations that make electrons heavier are left out."], "structure": {"cell": {"a": 3.384}, "sites": [["Sc", "1a", 0, 0, 0], ["Au", "1b", 0.5, 0.5, 0.5]], "relaxed_in": "r²SCAN", "starting_structure": "a measured one from the Crystallography Open Database"}, "values": {"plasma_frequency_eV": 5.9, "rms_fermi_velocity_1e5_m_per_s": 6.67, "resistivity_times_mean_free_path_1e-16_ohm_m2": 9.7}, "ground_state": {"method": "r²SCAN", "program": "dft", "energy_above_hull_meV_per_atom": 0, "magnetic_order": "none"}, "run_times": {"this_property": ["r²SCAN single point with band energies, 3 runs (2 atoms, 1,024 k-points): from 1 s (bands at 85 k-points) to 3 s (bands at 320 k-points) on 4 vCPUs, summing to 7 s.", "BoltzTraP2, band interpolation and Boltzmann transport, 2 runs (2 atoms, 2 bands): 8 s (85 irreducible k-points) and 8 s (182 irreducible k-points) on 4 vCPUs (Intel Xeon).", "Together these used 92 vCPU-seconds."]}}